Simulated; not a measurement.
{"film": "amorphous In–Ga–Zn oxide (In:Ga:Zn = 4:2:3)", "defect": "an oxygen vacancy", "method": "Plane-wave PAW DFT in VASP 6.6.1, with the potentials In_d, Ga_d_GW, Zn, O and H, at 450 eV, in a periodic amorphous cell of about 72 metal atoms, made self-consistent at the one k-point (¼, ¼, ¼). Each run begins with a rough one in PBEsol, which in a charged cell gives a BRMIX warning, as it starts from neutral atoms. Every run is a single point at a structure that r²SCAN relaxed in our DFT code, in a cell that a learned potential had quenched. A defect's structure is a minimum from a search about one site. It needn't be the lowest there, nor its charge the stable one. The cell has one defect for about 100 O, and a uniform background cancels any charge. Its O are matched to the perfect film's by the least movement, which also names any vacant site, and a distance from the defect is from the nearest of that site and its H. The O K edge is the absorption of X-rays by one O's 1s electron, in the dipole approximation, as the mean of three polarisations. The cell is made self-consistent, without spin, with a whole 1s electron or half of one taken from that O and from the cell, in the meta-GGA r²SCAN or LAK. With that density held, the empty levels are found at four special k-points. A line's energy is its level, plus the cost in total energy of the whole hole in the same functional, plus one constant for each method, which puts crystalline ZnO's highest peak at 537.6 eV, the median of seven published spectra, which span 1.1 eV. Lines are Gaussians, 1 eV wide at half height, and there are no vibrations or excitations of a second electron. Everything is for 528 to 548 eV. The edge is where the cross-section first reaches 0.25 Mb, the mean energy is weighted by it, and a peak is a maximum that stands out by 3% of the highest. An initial-state shift is the depth of r²SCAN's 1s level with no hole, less the mean in the perfect cell. For that, the levels of the half of the atoms that lie furthest from the defect are aligned with the perfect cell's. The O is the hydroxyl's, or at a vacancy the one within 4 Å whose level the vacancy changes most, up or down. It's compared with the O at the same site of the perfect film. A film's spectrum would be the mean over all its O. The initial-state shifts aren't corrected for the charged defect's periodic images or background. In, Ga and Zn count as bonded to O within 2.65, 2.35 and 2.5 Å, and to H within 2.45, 2.2 and 2.25, and H to O within 1.3.", "film's_making": "The film is modelled by 6 cubic, periodic and stoichiometric cells of 168 atoms, with no surface and no hydrogen of their own. A learned potential cooled each from a melt, at 10 K/ps from 1,900 to 700 K, at no pressure. 2 more of this film's cells were dropped for beginning to crystallise. r²SCAN relaxed the cells to zero pressure, though a cube keeps a shear stress of about 1 GPa, and aged them: it put a vacancy (neutral, and +2) or a proton at each O, or a hydride beside each metal atom, relaxed, undid that and relaxed again, and kept any form that was over 0.04 eV lower with no O–O or metal–metal bond. A wider search can still find lower ones. A sputtered or ALD film isn't made so, and its structure may differ.", "known_errors": "At three sites in r²SCAN with a whole hole, a 3×3×3 mesh in place of the four k-points changed the cross-section by 1% on average, and moved the edge and peaks by at most 0.1 eV, though a faint peak can come or go. No larger cell was tried, and no second code has repeated a spectrum.", "lab_check": "Six measured peaks of crystalline β-Ga₂O₃, In₂O₃ and Mg(OH)₂ were compared with our nearest ones. On the scale that we had fixed beforehand, from the highest peaks of ZnO and MgO, r²SCAN's with a whole hole were 1.0 eV off on average, or 30% of the peaks' spacing, which misses our bar of 15%. That matched different peaks of MgO, so after seeing the spectra we set the scale here on ZnO alone. On it the miss is 0.5 eV (15%) with a whole hole in either functional, which is no fresh test. Half a hole does as well on the oxides, but gives no separate first peak in the hydroxide. The heights weren't checked, and we found no measured spectrum of a film like these or of a defect.", "series": "O K edges: oxygen vacancies in amorphous In–Ga–Zn oxide (In:Ga:Zn = 4:2:3)", "cell": {"name": "cell 5, site 151", "atoms_with_no_defect": "In32 Ga16 Zn24 O96", "side_Å": 12.91, "film's_density_g/cm³": 6.04}, "charge": "+2", "metals_about_the_vacant_site_in_the_perfect_film": "GaZn2", "atoms_within_4_Å_of_the_defect_or_described_below,_by_their_numbers_in_this_cell,_xyz_in_Å": "the vacant site: 0.00 0.00 0.00; Zn 60: -1.22 1.30 0.94; O 118: -0.05 0.22 2.09; O 79: -1.79 0.69 -0.86; Ga 43: -0.95 -0.73 -1.75; Zn 48: 1.32 -1.29 1.45; O 144: 0.74 -1.38 -1.90; O 109: 0.28 -2.64 0.72; O 104: -2.15 -2.09 -1.28; O 113: -2.79 0.37 1.69; O 119: 1.97 1.11 -2.43; O 160: 2.81 -1.86 0.19; In 20: -1.57 -0.97 2.98; Ga 34: 1.35 0.86 3.19; In 24: 1.44 -3.13 -0.95; O 95: -1.00 3.19 1.31; Ga 41: 1.86 -0.56 -3.15; O 159: -1.33 -0.11 -3.45; O 126: 0.37 3.39 -1.54; In 22: -3.76 -0.22 -0.04; In 30: -1.47 -3.47 0.18; O 106: 2.25 -0.72 2.99; O 78: 1.93 2.41 2.41", "O": "atom 118", "is": "the most changed O within 4 Å", "neighbours_(and_how_many_O_each_metal_has)": "Ga at 1.90 Å (4 O), Zn at 1.96 Å (4 O), In at 2.13 Å (5 O), Zn at 2.14 Å (4 O)", "from_the_defect_Å": 2.1, "in_the_perfect_film": "Ga at 1.80 Å (4 O), Zn at 2.02 Å (5 O), In at 2.05 Å (5 O)", "moved_from_there_Å": 1.06, "initial-state_shift_in_r²SCAN_eV": 0.54, "of_which_the_change_from_the_perfect_film_eV": 1.21, "absorption_in_the_perfect_film": {"cross-section_in_Mb_at_every_0.5_eV_from_528_eV": {"r²SCAN, whole hole": "0.00 0.00 0.00 0.00 0.02 0.06 0.16 0.29 0.40 0.53 0.61 0.66 0.68 0.63 0.60 0.62 0.67 0.66 0.63 0.76 0.86 0.75 0.66 0.67 0.66 0.70 0.69 0.60 0.56 0.55 0.47 0.43 0.45 0.44 0.41 0.39 0.36 0.36 0.38 0.39 0.38", "r²SCAN, half a hole": "0.00 0.00 0.00 0.01 0.04 0.09 0.18 0.28 0.45 0.65 0.68 0.67 0.61 0.58 0.62 0.66 0.68 0.64 0.71 0.89 0.91 0.81 0.80 0.77 0.81 0.89 0.88 0.79 0.74 0.66 0.58 0.58 0.57 0.55 0.51 0.45 0.43 0.45 0.46 0.45 0.41", "LAK, whole hole": "0.00 0.00 0.00 0.00 0.02 0.07 0.18 0.31 0.40 0.53 0.59 0.63 0.65 0.60 0.59 0.61 0.66 0.62 0.59 0.73 0.83 0.72 0.63 0.64 0.63 0.68 0.68 0.59 0.56 0.54 0.46 0.43 0.45 0.43 0.41 0.38 0.36 0.36 0.38 0.38 0.36"}, "peaks_in_eV_(and_Mb)": {"r²SCAN, whole hole": "533.9 (0.69), 536.2 (0.68), 538.0 (0.86), 540.7 (0.72)", "r²SCAN, half a hole": "532.8 (0.68), 535.9 (0.68), 537.7 (0.93), 540.7 (0.90), 547.2 (0.46)", "LAK, whole hole": "533.8 (0.65), 536.1 (0.66), 538.0 (0.83), 540.7 (0.70)"}, "edge_eV": {"r²SCAN, whole hole": 531.34, "r²SCAN, half a hole": 531.37, "LAK, whole hole": 531.27}, "mean_energy_eV": {"r²SCAN, whole hole": 538.99, "r²SCAN, half a hole": 539.25, "LAK, whole hole": 538.98}}, "absorption_with_the_defect": {"cross-section_in_Mb_at_every_0.5_eV_from_528_eV": {"r²SCAN, whole hole": "0.00 0.00 0.00 0.00 0.00 0.00 0.01 0.05 0.15 0.32 0.54 0.84 1.10 1.22 1.15 0.96 0.86 0.76 0.73 0.63 0.59 0.63 0.62 0.55 0.52 0.55 0.57 0.54 0.50 0.46 0.43 0.39 0.35 0.31 0.29 0.31 0.33 0.34 0.36 0.42 0.44", "r²SCAN, half a hole": "0.00 0.00 0.00 0.00 0.00 0.01 0.04 0.10 0.19 0.30 0.47 0.72 0.98 1.18 1.18 1.13 1.03 0.98 0.89 0.76 0.75 0.78 0.73 0.67 0.70 0.75 0.73 0.67 0.62 0.61 0.57 0.48 0.41 0.36 0.35 0.37 0.37 0.39 0.46 0.48 0.49", "LAK, whole hole": "0.00 0.00 0.00 0.00 0.00 0.00 0.02 0.06 0.19 0.39 0.68 0.96 1.08 1.11 1.02 0.89 0.78 0.71 0.70 0.59 0.55 0.61 0.60 0.54 0.50 0.53 0.55 0.53 0.49 0.45 0.42 0.38 0.33 0.30 0.28 0.29 0.32 0.33 0.36 0.42 0.44"}, "peaks_in_eV_(and_Mb)": {"r²SCAN, whole hole": "534.6 (1.23), 538.6 (0.64), 540.9 (0.57)", "r²SCAN, half a hole": "534.7 (1.20), 538.5 (0.78), 540.6 (0.75)", "LAK, whole hole": "534.4 (1.11), 538.7 (0.62), 541.0 (0.55)"}, "edge_eV": {"r²SCAN, whole hole": 532.31, "r²SCAN, half a hole": 532.28, "LAK, whole hole": 532.17}, "mean_energy_eV": {"r²SCAN, whole hole": 538.64, "r²SCAN, half a hole": 538.92, "LAK, whole hole": 538.56}}, "change_from_the_perfect_film_eV": {"edge": {"r²SCAN, whole hole": 0.97, "r²SCAN, half a hole": 0.92, "LAK, whole hole": 0.9}, "mean energy": {"r²SCAN, whole hole": -0.35, "r²SCAN, half a hole": -0.33, "LAK, whole hole": -0.42}}, "run_times": ["r²SCAN ground state, with core levels and field gradients, in VASP, 2 runs (167 to 168 atoms): 643 to 657 s each on 16 vCPUs (AMD EPYC).", "r²SCAN single point with a core hole, and its absorption at that density, in VASP, 2 runs (167 to 168 atoms): 1,515 to 2,397 s each on 16 vCPUs (AMD EPYC, Intel Xeon).", "r²SCAN single point with half a core hole, and its absorption at that density, in VASP, 2 runs (167 to 168 atoms): 2,258 to 2,304 s each on 16 vCPUs (AMD EPYC).", "LAK single point with a core hole, and its absorption at that density, in VASP, 2 runs (167 to 168 atoms): 2,495 to 3,212 s each on 16 vCPUs (AMD EPYC, Intel Xeon).", "LAK ground state, with core levels and field gradients, in VASP, 2 runs (167 to 168 atoms): 694 to 897 s each on 16 vCPUs (AMD EPYC, Intel Xeon)."]}